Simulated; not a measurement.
{"formula": "Ba3AlF9", "space_group": "Pnma", "property": "electronic permittivity and Born charges", "method": {"name": "HSE06 perturbation theory, with the ions held, on the structure from r²SCAN", "program": "dft", "known_error": "In our tests of HSE06 on 19 crystals without moments, the electronic permittivity was typically 2% from the measured one, and at worst 35% too low."}, "notes": ["The indices and the reflectance, at normal incidence, hold well below the gap and above the vibrations, and the polarisability is by Clausius and Mossotti's relation. A single permittivity is a mean over directions, and the single index and the reflectance follow from the mean electronic permittivity. The principal indices are listed lowest first, and the birefringence is their spread.", "Tensors have x along a and y in the plane of a and b, and a Born tensor is that of the atom at its site's listed position, with a row for each direction of the field. An element's sites are numbered in the structure's order.", "The structure's stability wasn't tested in HSE06.", "The remaining notes are on the crystal's structure and ground state.", "The gap of a halide in r²SCAN is typically 25 to 35% too narrow, by our tests."], "structure": {"cell": {"a": 10.072, "b": 5.543, "c": 14.835}, "sites": [["Ba", "4c", 0.053, 0.25, 0.1015], ["Ba", "4c", 0.1699, 0.25, 0.5429], ["Ba", "4c", 0.2653, 0.25, 0.8202], ["Al", "4c", 0.4788, 0.25, 0.1682], ["F", "4c", 0.1381, 0.25, 0.275], ["F", "4c", 0.3281, 0.25, 0.1011], ["F", "4c", 0.3601, 0.25, 0.6523], ["F", "8d", 0.0458, 0.0179, 0.4071], ["F", "8d", 0.0812, 0.5192, 0.7413], ["F", "8d", 0.1491, 0.0032, 0.9567]], "relaxed_in": "r²SCAN", "starting_structure": "a measured one from the Crystallography Open Database"}, "values": {"electronic_permittivity": 2.23, "refractive_index": 1.49, "principal_refractive_indices": [1.484, 1.494, 1.497], "birefringence": 0.013, "reflectance_below_the_gap": 0.039, "electronic_polarisability_Å3_per_formula_unit": 14.3, "electronic_permittivity_tensor": [[2.23, 0, 0], [0, 2.2, 0], [0, 0, 2.24]], "born_charges_e": [{"site": "Ba1", "mean": 2.59, "tensor": [[2.66, 0, 0.04], [0, 2.46, 0], [0.06, 0, 2.65]]}, {"site": "Ba2", "mean": 2.62, "tensor": [[2.82, 0, 0.04], [0, 2.52, 0], [0.06, 0, 2.51]]}, {"site": "Ba3", "mean": 2.64, "tensor": [[2.57, 0, 0.01], [0, 2.56, 0], [-0.04, 0, 2.78]]}, {"site": "Al", "mean": 2.87, "tensor": [[2.82, 0, -0.03], [0, 2.84, 0], [0.04, 0, 2.96]]}, {"site": "F1", "mean": -1.12, "tensor": [[-1.12, 0, 0.04], [0, -1.05, 0], [0.05, 0, -1.2]]}, {"site": "F2", "mean": -1.14, "tensor": [[-1.36, 0, -0.21], [0, -1.16, 0], [-0.23, 0, -0.91]]}, {"site": "F3", "mean": -1.27, "tensor": [[-1.18, 0, -0.1], [0, -1.17, 0], [-0.1, 0, -1.47]]}, {"site": "F4", "mean": -1.18, "tensor": [[-1.2, 0.03, -0.07], [0.02, -1.17, 0.04], [-0.04, 0.05, -1.15]]}, {"site": "F5", "mean": -1.12, "tensor": [[-1.05, 0.28, -0.12], [0.31, -1.14, 0.19], [-0.12, 0.18, -1.18]]}, {"site": "F6", "mean": -1.29, "tensor": [[-1.35, -0.04, -0.05], [-0.05, -1.19, 0.03], [-0.03, 0.04, -1.32]]}]}, "ground_state": {"method": "r²SCAN", "program": "dft", "energy_above_hull_meV_per_atom": 8, "magnetic_order": "none"}, "run_times": {"this_property": ["HSE06 single point (52 atoms, 4 k-points): 31 s on 16 vCPUs (AMD EPYC).", "HSE06 DFPT permittivity and Born charges with their ground state (52 atoms, 4 k-points, further k-points of its own for the field's response): 1.9 min on 32 vCPUs (AMD EPYC).", "Together these used 67 vCPU-minutes."]}}